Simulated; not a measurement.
{"material": "amorphous Ge₀.₆Si₀.₄O₂ on GaN", "family": "amorphous insulators on GaN and silicon carbide", "design": {"channel": "GaN", "host": "Ge", "guest": "Si", "share": 0.4, "nitrogen": 0}, "what": "one cell of amorphous Ge₀.₆Si₀.₄O₂", "formula": "Ge23O76Si15", "method": "Quenched from the melt with the learned potential PET-MAD, which also gave the vibrations, and relaxed with its cell in r²SCAN (our DFT code). The gap with vibrations is from one snapshot, so its difference from the gap at rest is noisy. A gap is at Γ. It passes over one filled level for every 20 anions, and up to as many empty ones that are spread over fewer than ten atoms. The optical permittivity is from r²SCAN in VASP.", "check_against_measurements": {"summary": "Barriers for holes were compared with 18 photoemission values from three groups, mostly of simple oxides on GaN. A change of insulator within one group's values was 0.63 eV off, against 1.03 eV for predicting no change, but among the metal oxides alone it was hardly better than predicting no change. Barriers for electrons failed the same check (1.6 eV off, no better than no change), and oxynitrides, the interface's own dipole and the other properties are unchecked.", "properties": {"barrier for holes": {"bar": "missed, with an error in a change of 0.63 eV, where 0.5 was allowed and predicting no change gives 1.03", "least_change_taken_as_resolved": "0.65 eV"}}, "failed": {"barrier for electrons": "an error in a change of 1.63 eV, against a bar of 0.50 and 1.60 for predicting no change"}}, "known_limit": "Against 12 measured cases on GaN and SiC, ten of this method's conduction edges were within about 0.8 eV, as often high as low. MgO's was about 3 eV too low, and that of an oxide of Al and Ti 1.5 eV too high. So a change in the barrier for electrons between insulators was no better than predicting none.", "caveats": ["By our own rule, a cell is partly crystallised if its cations' strongest Bragg peak is over half a perfect crystal's. Glassy ones have 0.15 to 0.4 of it, and some lie between.", "The hybrid's gaps of these glasses can miss those of real films by about 2 eV either way. Silica's is 9.9 eV against a measured 8.9 (Afanas'ev and Stesmans, 2000), and MgO's barriers on GaN are 2.3 eV for holes and 0.1 for electrons, against a measured 1.2 and 2.8 (Supardan and colleagues, 2019)."], "quench_ps": 13.8, "partly_crystallised": false, "density_g_cm3": 3.034, "optical_permittivity_zz": 2.284, "gap_ev": {"r2scan": 4.401, "hse06": 5.62, "dielectric_dependent_pbe0": 8.436, "dielectric_dependent_pbe0_with_vibrations": 8.103}, "cations": {"Ge": {"anions_around": 4.13, "median_bond_angstrom": 1.751}, "Si": {"anions_around": 4.067, "median_bond_angstrom": 1.625}}, "largest_force_left_ev_angstrom": 0.044, "structure_from_learned_potential": {"lattice_angstrom": [[12.197, 0.0, 0.0], [0.0, 12.197, 0.0], [0.0, 0.0, 12.197]], "sites_fractional": [["O", 0.5112, 0.7368, 0.3276], ["Ge", 0.2166, 0.9395, 0.5514], ["O", 0.8219, 0.1223, 0.1042], ["O", 0.6105, 0.2616, 0.82], ["Ge", 0.8659, 0.4759, 0.0461], ["O", 0.5497, 0.1469, 0.4122], ["O", 0.656, 0.2777, 0.1364], ["O", 0.1013, 0.0207, 0.5418], ["Si", 0.2999, 0.889, 0.7957], ["O", 0.0977, 0.4307, 0.0498], ["O", 0.2309, 0.0656, 0.0749], ["Ge", 0.6324, 0.7633, 0.082], ["O", 0.1212, 0.2299, 0.1882], ["Si", 0.2965, 0.0753, 0.3566], ["O", 0.7224, 0.481, 0.0507], ["O", 0.405, 0.0553, 0.2821], ["Ge", 0.0422, 0.8651, 0.1182], ["Si", 0.2606, 0.9444, 0.0297], ["O", 0.4505, 0.5415, 0.3849], ["Si", 0.9043, 0.6018, 0.524], ["O", 0.7484, 0.1244, 0.5231], ["O", 0.9433, 0.1138, 0.4332], ["O", 0.2699, 0.9495, 0.6825], ["O", 0.9265, 0.4997, 0.9164], ["O", 0.3779, 0.2987, 0.2032], ["Si", 0.8932, 0.361, 0.6059], ["O", 0.2867, 0.2081, 0.3774], ["O", 0.4106, 0.1771, 0.5984], ["Si", 0.7763, 0.0418, 0.6248], ["O", 0.3977, 0.1517, 0.8136], ["O", 0.9224, 0.5776, 0.1305], ["Si", 0.612, 0.8229, 0.3278], ["O", 0.9095, 0.0382, 0.6332], ["O", 0.8046, 0.3185, 0.6953], ["O", 0.1845, 0.035, 0.2988], ["O", 0.1883, 0.6597, 0.3202], ["O", 0.6379, 0.5115, 0.4521], ["Ge", 0.2749, 0.6459, 0.8662], ["Si", 0.9733, 0.0148, 0.5176], ["O", 0.6468, 0.8417, 0.1991], ["O", 0.6754, 0.6182, 0.2727], ["Ge", 0.3759, 0.338, 0.0654], ["Ge", 0.8038, 0.8295, 0.5115], ["O", 0.3725, 0.6072, 0.2128], ["Ge", 0.8905, 0.2184, 0.0223], ["Ge", 0.3536, 0.4737, 0.6822], ["O", 0.5391, 0.4663, 0.2039], ["O", 0.4337, 0.3456, 0.418], ["O", 0.1052, 0.3711, 0.8348], ["O", 0.6142, 0.0742, 0.2171], ["O", 0.5931, 0.8364, 0.9672], ["Ge", 0.4978, 0.2376, 0.5049], ["O", 0.8597, 0.3093, 0.4877], ["O", 0.3124, 0.0023, 0.4661], ["Si", 0.4015, 0.6024, 0.0807], ["Ge", 0.5121, 0.1875, 0.8935], ["O", 0.032, 0.6296, 0.5053], ["O", 0.7614, 0.7135, 0.051], ["O", 0.7325, 0.918, 0.6009], ["Ge", 0.1387, 0.3408, 0.699], ["Ge", 0.0696, 0.4818, 0.9171], ["O", 0.4309, 0.9016, 0.8193], ["Ge", 0.7207, 0.1667, 0.1967], ["Ge", 0.1318, 0.0866, 0.1768], ["O", 0.0308, 0.1992, 0.9919], ["O", 0.5286, 0.6571, 0.1009], ["O", 0.2158, 0.4495, 0.6435], ["O", 0.9752, 0.7937, 0.0099], ["O", 0.2569, 0.4289, 0.3266], ["O", 0.2584, 0.2856, 0.0028], ["O", 0.3913, 0.9228, 0.0468], ["O", 0.7186, 0.7949, 0.403], ["Si", 0.5183, 0.4581, 0.4843], ["Ge", 0.1572, 0.6798, 0.4617], ["O", 0.3372, 0.6785, 0.9931], ["O", 0.8932, 0.4941, 0.6019], ["O", 0.4533, 0.5113, 0.5886], ["O", 0.9592, 0.7902, 0.214], ["O", 0.0176, 0.3173, 0.63], ["Ge", 0.6678, 0.4156, 0.1679], ["O", 0.1404, 0.6006, 0.8856], ["Ge", 0.1253, 0.2893, 0.0555], ["Ge", 0.7438, 0.2263, 0.7848], ["O", 0.2337, 0.9404, 0.8993], ["Ge", 0.8942, 0.7157, 0.1051], ["O", 0.9245, 0.8988, 0.4704], ["Ge", 0.3001, 0.566, 0.351], ["O", 0.3853, 0.4788, 0.0366], ["O", 0.5782, 0.3454, 0.5472], ["O", 0.7537, 0.424, 0.2838], ["O", 0.2717, 0.5973, 0.4942], ["Si", 0.5327, 0.0527, 0.3196], ["O", 0.1751, 0.8091, 0.517], ["O", 0.3623, 0.5589, 0.7959], ["Si", 0.7315, 0.532, 0.3588], ["O", 0.0183, 0.005, 0.1453], ["O", 0.484, 0.2759, 0.0007], ["O", 0.842, 0.7079, 0.577], ["O", 0.8916, 0.3428, 0.0955], ["Si", 0.354, 0.2241, 0.7112], ["O", 0.5585, 0.0616, 0.9449], ["O", 0.7803, 0.1976, 0.3208], ["Ge", 0.5267, 0.6033, 0.2679], ["O", 0.8296, 0.2273, 0.8964], ["O", 0.2211, 0.2228, 0.6986], ["Ge", 0.4924, 0.9344, 0.9444], ["O", 0.8452, 0.5747, 0.4082], ["O", 0.2647, 0.7613, 0.7849], ["O", 0.7264, 0.0922, 0.7357], ["Si", 0.8326, 0.1882, 0.4399], ["O", 0.5639, 0.9373, 0.3742], ["O", 0.1851, 0.8556, 0.0972], ["Si", 0.3333, 0.3215, 0.3252], ["O", 0.3965, 0.3473, 0.7349]]}, "structure_after_r2scan": {"lattice_angstrom": [[12.11, -0.359, 0.055], [-0.359, 12.33, -0.011], [0.055, -0.011, 12.133]], "sites_fractional": [["O", 0.513, 0.7312, 0.3238], ["Ge", 0.2184, 0.9398, 0.5542], ["O", 0.8094, 0.1218, 0.095], ["O", 0.6048, 0.2573, 0.8096], ["Ge", 0.8631, 0.4683, 0.0397], ["O", 0.5486, 0.1413, 0.4202], ["O", 0.6446, 0.2713, 0.151], ["O", 0.1068, 0.02, 0.5477], ["Si", 0.3015, 0.8898, 0.799], ["O", 0.1008, 0.4266, 0.0512], ["O", 0.231, 0.0657, 0.0758], ["Ge", 0.632, 0.7717, 0.0826], ["O", 0.1184, 0.2261, 0.1866], ["Si", 0.295, 0.0751, 0.3568], ["O", 0.7189, 0.4675, 0.0419], ["O", 0.4036, 0.0552, 0.2818], ["Ge", 0.0343, 0.866, 0.1184], ["Si", 0.2581, 0.9449, 0.0342], ["O", 0.4566, 0.5364, 0.3852], ["Si", 0.9068, 0.6037, 0.5209], ["O", 0.7552, 0.1134, 0.519], ["O", 0.9552, 0.1174, 0.4363], ["O", 0.2717, 0.9479, 0.6856], ["O", 0.93, 0.4868, 0.911], ["O", 0.3713, 0.3042, 0.2015], ["Si", 0.8914, 0.3628, 0.6001], ["O", 0.2874, 0.2056, 0.3772], ["O", 0.4056, 0.1834, 0.6025], ["Si", 0.7792, 0.0382, 0.6264], ["O", 0.3858, 0.1555, 0.8182], ["O", 0.9165, 0.5778, 0.1187], ["Si", 0.6111, 0.8249, 0.3301], ["O", 0.9134, 0.0425, 0.6361], ["O", 0.7995, 0.3174, 0.6882], ["O", 0.1803, 0.0331, 0.2999], ["O", 0.1905, 0.6459, 0.3226], ["O", 0.6461, 0.5121, 0.4508], ["Ge", 0.2794, 0.647, 0.8661], ["Si", 0.9785, 0.0188, 0.5207], ["O", 0.6543, 0.8454, 0.2025], ["O", 0.6804, 0.6192, 0.2696], ["Ge", 0.3752, 0.3437, 0.0632], ["Ge", 0.805, 0.8284, 0.5151], ["O", 0.3735, 0.5984, 0.2148], ["Ge", 0.8851, 0.2194, 0.0172], ["Ge", 0.3592, 0.4746, 0.6854], ["O", 0.5385, 0.466, 0.1969], ["O", 0.4416, 0.3418, 0.4151], ["O", 0.1129, 0.3694, 0.8354], ["O", 0.6141, 0.0676, 0.2232], ["O", 0.5939, 0.8523, 0.9746], ["Ge", 0.4983, 0.2373, 0.5059], ["O", 0.8635, 0.3059, 0.4824], ["O", 0.3143, 0.0068, 0.4675], ["Si", 0.3997, 0.6039, 0.0815], ["Ge", 0.5043, 0.1935, 0.8949], ["O", 0.0382, 0.6296, 0.5133], ["O", 0.7527, 0.7134, 0.0448], ["O", 0.7366, 0.9117, 0.6087], ["Ge", 0.1387, 0.3412, 0.6972], ["Ge", 0.0735, 0.4756, 0.9178], ["O", 0.4332, 0.9092, 0.8239], ["Ge", 0.7192, 0.1651, 0.1977], ["Ge", 0.1305, 0.0854, 0.1779], ["O", 0.0246, 0.2, 0.9872], ["O", 0.5286, 0.6605, 0.1008], ["O", 0.2221, 0.4485, 0.64], ["O", 0.9704, 0.7961, 0.0053], ["O", 0.2589, 0.4234, 0.3418], ["O", 0.2578, 0.2841, 0.0002], ["O", 0.3881, 0.9245, 0.0533], ["O", 0.715, 0.8, 0.4074], ["Si", 0.5245, 0.4561, 0.4842], ["Ge", 0.1653, 0.6793, 0.4627], ["O", 0.3384, 0.6801, 0.9957], ["O", 0.8869, 0.4938, 0.594], ["O", 0.4606, 0.5078, 0.5891], ["O", 0.9479, 0.7859, 0.2112], ["O", 0.0148, 0.3261, 0.6296], ["Ge", 0.6638, 0.4108, 0.1656], ["O", 0.143, 0.598, 0.8866], ["Ge", 0.1241, 0.287, 0.054], ["Ge", 0.7392, 0.2251, 0.7802], ["O", 0.2335, 0.9364, 0.9031], ["Ge", 0.8862, 0.7125, 0.0976], ["O", 0.9256, 0.9036, 0.4718], ["Ge", 0.3046, 0.5624, 0.3568], ["O", 0.381, 0.4827, 0.0321], ["O", 0.5818, 0.3465, 0.5479], ["O", 0.754, 0.4281, 0.2782], ["O", 0.2829, 0.6083, 0.498], ["Si", 0.5293, 0.0483, 0.3254], ["O", 0.1769, 0.8127, 0.5073], ["O", 0.3677, 0.5663, 0.7942], ["Si", 0.7371, 0.5354, 0.353], ["O", 0.0126, 0.0034, 0.1451], ["O", 0.4858, 0.29, 0.9968], ["O", 0.8444, 0.7068, 0.5728], ["O", 0.8877, 0.3402, 0.0955], ["Si", 0.3475, 0.2278, 0.715], ["O", 0.5511, 0.0747, 0.9528], ["O", 0.7949, 0.1896, 0.3154], ["Ge", 0.5307, 0.5996, 0.2654], ["O", 0.8235, 0.2397, 0.893], ["O", 0.2142, 0.224, 0.696], ["Ge", 0.4916, 0.9424, 0.9516], ["O", 0.854, 0.5809, 0.4], ["O", 0.2683, 0.7613, 0.7864], ["O", 0.7257, 0.09, 0.7348], ["Si", 0.8419, 0.183, 0.4373], ["O", 0.555, 0.9324, 0.3765], ["O", 0.1783, 0.8577, 0.1041], ["Si", 0.3342, 0.3213, 0.3274], ["O", 0.3923, 0.3509, 0.7438]]}, "run_times": ["r²SCAN and HSE06 on the channel's crystal in our DFT code (4 atoms): 11 s on 16 vCPUs (Intel Xeon).", "melt, quench and vibrations of the glass with PET-MAD, 6 runs (114 atoms): 2,387 to 2,602 s each on 4 vCPUs (AMD EPYC).", "r²SCAN relaxation of the glass in our DFT code, 6 runs (114 atoms): 89 to 183 s each on 16 vCPUs (AMD EPYC).", "levels of the glass in our DFT code, once with HSE06 and twice with dielectric-dependent PBE0, 6 runs (114 atoms): 333 to 648 s each on 16 vCPUs (AMD EPYC, Intel Xeon).", "melt and quench of the insulator on the channel with PET-MAD, 10 runs (297 atoms): 989 to 3,298 s each on 16 vCPUs (AMD EPYC, Intel Xeon).", "r²SCAN relaxation of the stack in our DFT code, 10 runs (387 atoms): 531 to 1,775 s each on 16 vCPUs (AMD EPYC, Intel Xeon)."]}